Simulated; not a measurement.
{"formula": "TmAs", "space_group": "Fm-3m", "property": "relaxed structure and ground state", "method": {"name": "r²SCANh", "program": "our DFT code", "in_general": "The crystal is relaxed with density functional theory in our DFT code, a plane-wave PAW code, using r²SCANh, a hybrid of r²SCAN with a tenth of exact exchange, with spin. DFT starts from a learned potential's guess (PET-MAD or PET-OMat) where that lies near the starting structure, and from the starting structure too where the guess goes far. A few collinear magnetic orders are tried wherever a moment survives, and the relaxation keeps the starting symmetry unless such an order lowers it. All this is at 0 K, for perfectly ordered crystals, without zero-point energy, spin–orbit coupling, a Hubbard U or long-range dispersion forces. Here r²SCAN relaxes each crystal first and searches its magnetic orders. r²SCANh then relaxes it again on a coarser k-mesh, and its energy is corrected to the usual mesh by the change that r²SCAN shows between the two. That leaves an error of about 2 meV per atom in an insulator, and up to 20 in a metal. Where both functionals give a crystal no moments and a gap of over 0.15 eV, and r²SCAN shows that the coarser mesh displaces its structure, that is corrected in the same way.", "caveats": ["Holding 4f in the core can leave false steps in formation energy against La and Lu, which keep it in the valence. We haven't measured them in r²SCANh. A frozen 4f shell overstates the lanthanides' contraction. In our r²SCAN tests against measured cells, insulators' volumes were typically 2% too large with Pr or Nd and 1 to 2% too small with Dy to Tm, against 0.5% too large with Y, La or Lu.", "Our PAW files hold the 4f electrons of Tm in the core, as those of a trivalent ion, so its 4f moments and levels are left out unless a method treats that shell by name."]}, "notes": ["Tm is calculated as trivalent, with its 4f electrons held in the core, so their moment and levels are left out. Its PAW file is pslibrary's, regenerated by Quantum ESPRESSO 7.5's atomic code with an added f projector that was set by agreement with VASP.", "Holding 4f in the core can leave false steps in formation energy against La and Lu, which keep it in the valence. We haven't measured them in r²SCANh. A frozen 4f shell overstates the lanthanides' contraction. In our r²SCAN tests against measured cells, insulators' volumes were typically 2% too large with Pr or Nd and 1 to 2% too small with Dy to Tm, against 0.5% too large with Y, La or Lu.", "r²SCANh began from r²SCAN's result, and ran on a coarser k-mesh. Its energy is corrected to the usual mesh by the change that r²SCAN shows between the two, which in a metal leaves it uncertain by 5 to 20 meV per atom."], "values": {"volume_Å3_per_atom": 23.34, "density_g_per_cm3": 8.67, "formation_energy_eV_per_atom": -1.819, "band_gap_eV": 0.0, "magnetic_order_without_4f_moments": "none"}, "structure": {"cell": {"a": 5.716}, "sites": [["Tm", "4a", 0, 0, 0], ["As", "4b", 0.5, 0.5, 0.5]], "relaxed_in": "r²SCANh", "starting_structure": "a measured one from the Crystallography Open Database", "before_relaxation": {"space_group": "Fm-3m", "cell": {"a": 5.711}, "sites": [["Tm", "4a", 0, 0, 0], ["As", "4b", 0.5, 0.5, 0.5]]}}, "measured": ["Measured at an unlisted temperature: a = 5.711 Å (Wyckoff, Crystal Structures, volume 1, 1963; COD 9008750). The relaxed volume is 0.3% larger."], "notes_on_the_results": {"notes": ["Relaxed TmAs: space group Fm-3m, 2 atoms in the primitive cell, 23.34 Å³ per atom, 8.67 g/cm³", "Neighbours: Tm has 6 As at 2.86 Å [TmAs₆ octahedron]. As has 6 Tm at 2.86 Å.", "Formation energy: −1.819 eV per atom, from hcp Tm (space group P6_3/mmc, with weak ferromagnetic 5d moments in r²SCANh) and grey As (space group R-3m).", "Magnetism: no moments. Tm's 4f moment is left out, since its 4f electrons are held in the core. No lower state with moments came from a search in r²SCAN.", "r²SCAN had relaxed the crystal to 23.34 Å³ per atom.", "Band gap (r²SCANh): none, so it is a metal."]}, "run_times": {"this_calculation": ["Our DFT code, r²SCAN single point, 6 runs (2 atoms): from 1 s (1,024 k-points) to 11 s (17×17×17 k-mesh) on 4 vCPUs, summing to 24 s.", "Our DFT code, r²SCAN relaxation, 2 runs (2 atoms, 4 steps): 5 s (2,000 k-points) and 17 s (17×17×17 k-mesh) on 4 vCPUs.", "Our DFT code, r²SCANh relaxation (2 atoms, 1,024 k-points, 2 steps): 50 s on 16 vCPUs (AMD EPYC).", "Together these used 16 vCPU-minutes."]}}